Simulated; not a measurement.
{"material": "amorphous Al₉₂Si₈ oxide", "family": "amorphous high-κ oxides", "design": {"base": "Al", "second": "Si", "second_percent": 8, "third": null, "third_percent": 0, "fourth": null, "fourth_percent": 0, "nitrogen": 0}, "nominal_atomic_percent": {"Al": 36.22, "O": 60.63, "Si": 3.15}, "method": "One cell of this glass, which learned potentials quenched from the melt and DFT then relaxed. One cell's values scatter about the glass's. Springs kept the hot anions from pairing. So fast a quench leaves more disorder than a real glass has, and the composition may really crystallise or unmix. VASP then calculated the cells in r²SCAN+rVV10 at one k-point, without spin. A cell counts as relaxed if no force is over 0.15 eV/Å. A learned potential proposes how the ions follow a strain or a field, and directions in which it slides are pinned. That can leave one cell's modulus a fifth too high. The moduli are Voigt's averages, an upper bound. Neighbours are counted within 1.32 times the cation's usual distance to its three nearest anions, and their means are over the cations. The mean bond length averages each kind of bond's median. The formation energy is from the elements' crystals and molecules, whose runs had their own cutoff and k-meshes, with no correction. The electrons' responses are plain r²SCAN's. The spectrum is of independent electrons on a finer mesh, with the empty bands raised by HSE06's shift. Tauc's line is fitted where α is 30,000 to 200,000 per cm, and no gap is given where it ends well below the cells' lowest transitions. The index is at 633 nm, from ε∞ in a finite field, with that spectrum's dispersion.", "check_against_measurements": {"summary": "Against measurements on dense films and bulk glasses of oxides and oxynitrides, this method's mean error, and its root-mean-square error in a change, were: density 1% low and 5% (45 cases); Young's modulus 18% low and 21% (29 cases); index 1% high and 3% (34 cases); dielectric constant κ 3% low and 37% (76 cases); Tauc gap 13% low and 23% (31 cases, and 1 with no value). Over amorphous materials of all sorts, they were 1% high and 2% for 50 bond lengths, and 1% high and 13% for 53 coordination numbers. No formation energy or thermal conductivity was compared.", "properties": {"density": {"bar": "met", "least_change_taken_as_resolved": "12%"}, "Young's modulus": {"bar": "missed, with an error in a change of 21% (23% among films), against a bar of 11% and 64% for predicting no change", "least_change_taken_as_resolved": "26%"}, "refractive index": {"bar": "missed, with an error in a change of 4.1% among films, against a bar of 3.5% and 19% for predicting no change", "least_change_taken_as_resolved": "7%"}, "dielectric constant κ": {"bar": "missed, with an error in a change of 37% (45% among films), against a bar of 15% and 90% for predicting no change", "least_change_taken_as_resolved": "57%"}, "Tauc gap": {"bar": "missed, with an error in a change of 23%, against a bar of 9% and 39% for predicting no change", "least_change_taken_as_resolved": "26%"}, "mean bond length": {"bar": "missed, with an error in a change of 2.7% among films, against a bar of 2% and 22% for predicting no change", "least_change_taken_as_resolved": "4%"}, "mean coordination number": {"bar": "missed, with an error in a change of 13% (15% among films), against a bar of 10% and 69% for predicting no change", "least_change_taken_as_resolved": "17%"}}}, "atoms_in_the_cell": {"Al": 36, "O": 60, "Si": 3}, "density_g_per_cm3": 3.083, "youngs_modulus_gpa": 152.748, "mean_coordination": 4.641, "mean_bond_length_angstrom": 1.809, "formation_energy_ev_per_atom": -3.198, "bulk_modulus_gpa": 113.664, "shear_modulus_gpa": 59.853, "failures": [], "structure_from_the_learned_potential": {"cubic_cell_side_angstrom": 10.287, "positions_angstrom": {"Al": [[8.83, 8.432, 8.675], [0.063, 6.455, 7.829], [4.536, 9.913, 3.294], [1.117, 9.367, 6.968], [7.569, 8.987, 2.291], [2.14, 0.765, 1.726], [7.766, 6.297, 5.588], [3.42, 7.865, 1.711], [5.387, 1.974, 8.308], [5.169, 1.796, 5.599], [0.206, 0.621, 9.346], [7.873, 0.878, 10.038], [3.894, 9.725, 6.514], [3.152, 6.516, 9.345], [6.49, 4.354, 3.501], [2.463, 7.531, 4.715], [7.446, 5.888, 9.083], [9.256, 3.299, 8.286], [5.792, 8.848, 10.183], [7.093, 4.115, 6.914], [1.479, 1.434, 4.732], [3.426, 6.299, 6.775], [6.822, 1.686, 2.429], [1.994, 4.387, 8.16], [2.225, 1.625, 7.208], [9.992, 7.466, 4.668], [5.972, 7.553, 7.42], [8.279, 2.058, 5.164], [6.296, 6.351, 1.543], [6.972, 10.182, 7.069], [2.952, 4.112, 5.128], [3.945, 2.568, 2.805], [6.295, 3.698, 0.567], [5.394, 7.466, 4.124], [3.299, 3.156, 10.052], [8.833, 5.951, 2.34]], "O": [[8.107, 0.449, 2.712], [9.891, 1.194, 4.538], [8.628, 6.498, 3.996], [5.691, 6.023, 3.197], [3.768, 8.079, 3.576], [7.732, 4.082, 8.727], [0.998, 8.402, 5.458], [1.125, 6.719, 3.787], [2.691, 9.453, 7.98], [9.46, 6.557, 6.244], [0.118, 5.34, 1.933], [5.479, 9.27, 7.246], [6.975, 5.935, 7.359], [4.472, 9.948, 9.766], [5.178, 1.161, 2.685], [7.247, 2.207, 0.798], [1.801, 2.769, 5.823], [6.299, 7.381, 5.599], [4.373, 3.066, 4.563], [5.084, 7.618, 1.007], [2.664, 6.289, 1.803], [9.042, 6.648, 9.088], [4.551, 0.173, 4.989], [2.975, 2.323, 1.227], [6.235, 5.41, 0.026], [0.23, 4.528, 8.093], [2.874, 4.835, 9.74], [6.094, 8.879, 3.26], [1.942, 6.335, 7.937], [2.265, 2.645, 8.681], [6.949, 9.829, 0.765], [0.255, 8.291, 8.08], [8.195, 9.019, 7.146], [2.543, 1.42, 3.386], [3.494, 8.021, 6.096], [6.827, 0.947, 8.557], [6.946, 1.002, 5.695], [2.738, 8.003, 10.202], [6.808, 7.841, 9.081], [9.41, 2.009, 9.482], [5.797, 2.975, 6.916], [0.442, 0.459, 2.149], [9.34, 8.877, 3.554], [8.628, 3.034, 6.592], [5.02, 2.944, 9.709], [9.129, 9.848, 9.749], [3.248, 5.914, 5.046], [7.022, 4.724, 5.205], [4.484, 6.745, 8.162], [7.538, 4.806, 2.044], [0.645, 0.73, 7.668], [4.101, 1.283, 7.208], [2.146, 0.26, 5.888], [3.263, 4.473, 6.929], [3.261, 9.665, 1.922], [5.363, 3.596, 2.153], [1.773, 0.227, 10.193], [7.845, 7.332, 1.619], [7.385, 2.715, 3.762], [2.163, 4.206, 3.43]], "Si": [[9.623, 0.156, 3.235], [2.947, 9.512, 9.567], [1.543, 5.53, 2.685]]}}, "structure_relaxed_by_dft": {"cubic_cell_side_angstrom": 10.278, "positions_angstrom": {"Al": [[8.824, 8.422, 8.68], [0.067, 6.453, 7.828], [4.522, 9.916, 3.292], [1.113, 9.356, 6.961], [7.542, 8.985, 2.278], [2.137, 0.766, 1.723], [7.767, 6.285, 5.578], [3.418, 7.862, 1.703], [5.378, 1.969, 8.31], [5.168, 1.795, 5.596], [0.201, 0.622, 9.344], [7.862, 0.885, 10.031], [3.89, 9.717, 6.507], [3.158, 6.514, 9.335], [6.473, 4.351, 3.502], [2.463, 7.52, 4.706], [7.434, 5.886, 9.083], [9.249, 3.3, 8.287], [5.785, 8.849, 10.164], [7.083, 4.113, 6.92], [1.475, 1.43, 4.726], [3.431, 6.293, 6.762], [6.82, 1.676, 2.428], [1.994, 4.388, 8.154], [2.222, 1.621, 7.205], [9.99, 7.444, 4.668], [5.979, 7.553, 7.407], [8.275, 2.064, 5.161], [6.284, 6.35, 1.546], [6.978, 10.173, 7.059], [2.949, 4.101, 5.125], [3.934, 2.573, 2.802], [6.286, 3.701, 0.578], [5.377, 7.468, 4.131], [3.297, 3.159, 10.047], [8.824, 5.941, 2.324]], "O": [[8.102, 0.435, 2.711], [9.88, 1.198, 4.535], [8.631, 6.471, 3.988], [5.683, 6.027, 3.202], [3.757, 8.073, 3.562], [7.724, 4.081, 8.727], [1.01, 8.373, 5.465], [1.124, 6.703, 3.777], [2.691, 9.433, 7.963], [9.462, 6.541, 6.238], [0.114, 5.316, 1.921], [5.482, 9.27, 7.238], [6.978, 5.931, 7.352], [4.473, 9.953, 9.745], [5.173, 1.166, 2.677], [7.243, 2.212, 0.804], [1.801, 2.767, 5.813], [6.303, 7.374, 5.591], [4.375, 3.064, 4.561], [5.08, 7.621, 1.0], [2.66, 6.288, 1.789], [9.035, 6.641, 9.087], [4.547, 0.18, 4.986], [2.967, 2.319, 1.225], [6.22, 5.412, 0.027], [0.231, 4.532, 8.089], [2.874, 4.835, 9.733], [6.076, 8.877, 3.257], [1.945, 6.333, 7.928], [2.261, 2.647, 8.675], [6.935, 9.83, 0.759], [0.257, 8.285, 8.081], [8.19, 8.998, 7.144], [2.547, 1.41, 3.386], [3.519, 8.009, 6.073], [6.827, 0.949, 8.544], [6.947, 1.002, 5.689], [2.738, 8.002, 10.188], [6.805, 7.836, 9.074], [9.398, 2.009, 9.483], [5.79, 2.966, 6.917], [0.444, 0.438, 2.149], [9.341, 8.86, 3.588], [8.623, 3.033, 6.594], [5.016, 2.945, 9.706], [9.118, 9.84, 9.747], [3.226, 5.9, 5.036], [7.01, 4.714, 5.203], [4.488, 6.745, 8.15], [7.516, 4.806, 2.038], [0.645, 0.727, 7.665], [4.088, 1.279, 7.21], [2.142, 0.256, 5.882], [3.265, 4.468, 6.924], [3.261, 9.662, 1.912], [5.34, 3.609, 2.153], [1.77, 0.232, 10.181], [7.833, 7.333, 1.621], [7.379, 2.711, 3.755], [2.179, 4.191, 3.414]], "Si": [[9.617, 0.142, 3.242], [2.944, 9.512, 9.552], [1.543, 5.515, 2.67]]}}, "run_times": ["melt and quench on the learned potential PET-MAD-S 1.6 (with VASP's single points, to correct its pressure), 6 runs (99 to 102 atoms): 4,738 to 6,666 s each on 4 vCPUs (AMD EPYC, Intel Xeon).", "r²SCAN+rVV10 relaxation in VASP, 6 runs (99 to 102 atoms): 157 to 335 s each on 16 vCPUs (AMD EPYC, Intel Xeon).", "r²SCAN response to a field in VASP, 4 runs (99 atoms): 438 to 477 s each on 16 vCPUs (AMD EPYC, Intel Xeon).", "r²SCAN+rVV10 force constants in VASP, 4 runs (99 atoms): 387 to 572 s each on 16 vCPUs (AMD EPYC).", "r²SCAN+rVV10 elastic constants in VASP, 6 runs (99 to 102 atoms): 466 to 817 s each on 16 vCPUs (AMD EPYC, Intel Xeon).", "HSE06 levels in VASP, 4 runs (99 atoms): 70 to 92 s each on 16 vCPUs (AMD EPYC, Intel Xeon).", "r²SCAN optical spectrum in VASP, 4 runs (99 atoms): 223 to 853 s each on 16 vCPUs (AMD EPYC, Intel Xeon)."]}